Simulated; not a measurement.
{"material": "amorphous Al₀.₈Ca₀.₂O₁.₄ on GaN", "family": "amorphous insulators on GaN and silicon carbide", "design": {"channel": "GaN", "host": "Al", "guest": "Ca", "share": 0.2, "nitrogen": 0}, "what": "one periodic stack of amorphous Al₀.₈Ca₀.₂O₁.₄ and GaN(0001), with two interfaces", "formula": "Al44Ca11Ga120H18N120O86", "method": "Quenched from the melt with the learned potential PET-MAD, and partly relaxed in r²SCAN with the channel's inner planes held. The barriers use this stack's line-up, HSE06 edges for the channel, and dielectric-dependent PBE0 edges for the vibrating glass. The channel is two mirrored halves, whose backs are capped with hydrogen and face each other across a gap.", "check_against_measurements": {"summary": "Barriers for holes were compared with 18 photoemission values from three groups, mostly of simple oxides on GaN. A change of insulator within one group's values was 0.63 eV off, against 1.03 eV for predicting no change, but among the metal oxides alone it was hardly better than predicting no change. Barriers for electrons failed the same check (1.6 eV off, no better than no change), and oxynitrides, the interface's own dipole and the other properties are unchecked.", "properties": {"barrier for holes": {"bar": "missed, with an error in a change of 0.63 eV, where 0.5 was allowed and predicting no change gives 1.03", "least_change_taken_as_resolved": "0.65 eV"}}, "failed": {"barrier for electrons": "an error in a change of 1.63 eV, against a bar of 0.50 and 1.60 for predicting no change"}}, "known_limit": "Against 12 measured cases on GaN and SiC, ten of this method's conduction edges were within about 0.8 eV, as often high as low. MgO's was about 3 eV too low, and that of an oxide of Al and Ti 1.5 eV too high. So a change in the barrier for electrons between insulators was no better than predicting none.", "caveats": ["By our own rule, a cell is partly crystallised if its cations' strongest Bragg peak is over half a perfect crystal's. Glassy ones have 0.15 to 0.4 of it, and some lie between.", "The hybrid's gaps of these glasses can miss those of real films by about 2 eV either way. Silica's is 9.9 eV against a measured 8.9 (Afanas'ev and Stesmans, 2000), and MgO's barriers on GaN are 2.3 eV for holes and 0.1 for electrons, against a measured 1.2 and 2.8 (Supardan and colleagues, 2019)."], "against_photoemission": "This very pair wasn't compared. In the check's Al₂O₃ on GaN, the insulator's conduction edge over the channel's valence edge is 0.13 eV above the median of 3 series of measurements (whose values span 0.8 eV), and the barrier for holes is within 0.1 eV of the median of 2 series of measurements (whose values span 0.8 eV). This design may miss by another amount.", "quench_ps": 13.8, "partly_crystallised": false, "strongest_bragg_peak_of_the_cations": 0.188, "barriers_ev": {"electrons": 1.907, "holes": 1.926}, "r2scan_gap_at_one_k_point_ev": 2.171, "largest_force_left_ev_angstrom": 0.095, "structure_from_learned_potential": {"lattice_angstrom": [[9.567, 5.524, 0.0], [-9.567, 5.524, 0.0], [0.0, 0.0, 48.116]], "sites_fractional": [["Ga", 0.0005, 0.4986, 0.5855], ["Ga", 0.1627, 0.8374, 0.5819], ["Ga", 0.9957, 0.0001, 0.5818], ["Ga", 0.1668, 0.3338, 0.5815], ["Ga", 0.3364, 0.6674, 0.5819], ["Ga", 0.3283, 0.1664, 0.5828], ["Ga", 0.5013, 0.5021, 0.5831], ["Ga", 0.6678, 0.8428, 0.5802], ["Ga", 0.4914, 0.9862, 0.5833], ["Ga", 0.6569, 0.3221, 0.5846], ["Ga", 0.8301, 0.665, 0.584], ["Ga", 0.8308, 0.1642, 0.5826], ["N", 0.1658, 0.6682, 0.5713], ["N", 0.3324, 0.0025, 0.5696], ["N", 0.1649, 0.1668, 0.5691], ["N", 0.3341, 0.4979, 0.569], ["N", 0.4962, 0.8294, 0.5668], ["N", 0.4981, 0.333, 0.5707], ["N", 0.6657, 0.6698, 0.5703], ["N", 0.8369, 0.0053, 0.5677], ["N", 0.6597, 0.1584, 0.5707], ["N", 0.8282, 0.4929, 0.572], ["N", 0.9938, 0.8307, 0.5693], ["N", 0.9994, 0.3338, 0.5696], ["Ga", 0.1665, 0.6665, 0.5298], ["Ga", 0.3338, 0.0005, 0.5291], ["Ga", 0.1665, 0.1667, 0.5288], ["Ga", 0.3338, 0.4999, 0.5288], ["Ga", 0.4993, 0.8331, 0.5278], ["Ga", 0.5, 0.3333, 0.5295], ["Ga", 0.6666, 0.6671, 0.5293], ["Ga", 0.8343, 0.0013, 0.5281], ["Ga", 0.6656, 0.1652, 0.5296], ["Ga", 0.8329, 0.4987, 0.5303], ["Ga", 0.9988, 0.8328, 0.529], ["Ga", 0.9999, 0.3337, 0.5293], ["N", 0.0, 0.5, 0.5158], ["N", 0.1667, 0.8333, 0.5158], ["N", 0.0, 0.0, 0.5158], ["N", 0.1667, 0.3333, 0.5158], ["N", 0.3333, 0.6667, 0.5158], ["N", 0.3333, 0.1667, 0.5158], ["N", 0.5, 0.5, 0.5158], ["N", 0.6667, 0.8333, 0.5158], ["N", 0.5, 0.0, 0.5158], ["N", 0.6667, 0.3333, 0.5158], ["N", 0.8333, 0.6667, 0.5158], ["N", 0.8333, 0.1667, 0.5158], ["Ga", 0.0, 0.5, 0.4752], ["Ga", 0.1667, 0.8333, 0.4752], ["Ga", 0.0, 0.0, 0.4752], ["Ga", 0.1667, 0.3333, 0.4752], ["Ga", 0.3333, 0.6667, 0.4752], ["Ga", 0.3333, 0.1667, 0.4752], ["Ga", 0.5, 0.5, 0.4752], ["Ga", 0.6667, 0.8333, 0.4752], ["Ga", 0.5, 0.0, 0.4752], ["Ga", 0.6667, 0.3333, 0.4752], ["Ga", 0.8333, 0.6667, 0.4752], ["Ga", 0.8333, 0.1667, 0.4752], ["N", 0.1667, 0.6667, 0.4619], ["N", 0.3333, 1.0, 0.4619], ["N", 0.1667, 0.1667, 0.4619], ["N", 0.3333, 0.5, 0.4619], ["N", 0.5, 0.8333, 0.4619], ["N", 0.5, 0.3333, 0.4619], ["N", 0.6667, 0.6667, 0.4619], ["N", 0.8333, 1.0, 0.4619], ["N", 0.6667, 0.1667, 0.4619], ["N", 0.8333, 0.5, 0.4619], ["N", 0.0, 0.8333, 0.4619], ["N", 1.0, 0.3333, 0.4619], ["Ga", 0.1667, 0.6667, 0.4212], ["Ga", 0.3333, 1.0, 0.4212], ["Ga", 0.1667, 0.1667, 0.4212], ["Ga", 0.3333, 0.5, 0.4212], ["Ga", 0.5, 0.8333, 0.4212], ["Ga", 0.5, 0.3333, 0.4212], ["Ga", 0.6667, 0.6667, 0.4212], ["Ga", 0.8333, 1.0, 0.4212], ["Ga", 0.6667, 0.1667, 0.4212], ["Ga", 0.8333, 0.5, 0.4212], ["Ga", 0.0, 0.8333, 0.4212], ["Ga", 1.0, 0.3333, 0.4212], ["N", 0.0, 0.5, 0.4079], ["N", 0.1667, 0.8333, 0.4079], ["N", 0.0, 0.0, 0.4079], ["N", 0.1667, 0.3333, 0.4079], ["N", 0.3333, 0.6667, 0.4079], ["N", 0.3333, 0.1667, 0.4079], ["N", 0.5, 0.5, 0.4079], ["N", 0.6667, 0.8333, 0.4079], ["N", 0.5, 0.0, 0.4079], ["N", 0.6667, 0.3333, 0.4079], ["N", 0.8333, 0.6667, 0.4079], ["N", 0.8333, 0.1667, 0.4079], ["Ga", 0.0, 0.5, 0.3672], ["Ga", 0.1667, 0.8333, 0.3672], ["Ga", 0.0, 0.0, 0.3672], ["Ga", 0.1667, 0.3333, 0.3672], ["Ga", 0.3333, 0.6667, 0.3672], ["Ga", 0.3333, 0.1667, 0.3672], ["Ga", 0.5, 0.5, 0.3672], ["Ga", 0.6667, 0.8333, 0.3672], ["Ga", 0.5, 0.0, 0.3672], ["Ga", 0.6667, 0.3333, 0.3672], ["Ga", 0.8333, 0.6667, 0.3672], ["Ga", 0.8333, 0.1667, 0.3672], ["N", 0.1667, 0.6667, 0.3539], ["N", 0.3333, 1.0, 0.3539], ["N", 0.1667, 0.1667, 0.3539], ["N", 0.3333, 0.5, 0.3539], ["N", 0.5, 0.8333, 0.3539], ["N", 0.5, 0.3333, 0.3539], ["N", 0.6667, 0.6667, 0.3539], ["N", 0.8333, 1.0, 0.3539], ["N", 0.6667, 0.1667, 0.3539], ["N", 0.8333, 0.5, 0.3539], ["N", 0.0, 0.8333, 0.3539], ["N", 1.0, 0.3333, 0.3539], ["H", 0.3333, 1.0, 0.3327], ["H", 0.1667, 0.1667, 0.3327], ["H", 0.3333, 0.5, 0.3327], ["H", 0.5, 0.8333, 0.3327], ["H", 0.6667, 0.6667, 0.3327], ["H", 0.6667, 0.1667, 0.3327], ["H", 0.8333, 0.5, 0.3327], ["H", 0.0, 0.8333, 0.3327], ["H", 1.0, 0.3333, 0.3327], ["Ga", 0.0049, 0.4992, 0.0029], ["Ga", 0.1677, 0.8403, 0.0002], ["Ga", 0.997, 0.9941, 0.9995], ["Ga", 0.1715, 0.3361, 0.0015], ["Ga", 0.3355, 0.6662, 0.0018], ["Ga", 0.345, 0.1707, 0.9995], ["Ga", 0.5059, 0.4994, 0.9971], ["Ga", 0.6684, 0.8317, 0.0005], ["Ga", 0.5033, 0.9965, 0.0012], ["Ga", 0.6698, 0.3328, 0.0002], ["Ga", 0.8372, 0.6619, 0.9985], ["Ga", 0.8386, 0.1655, 0.9993], ["N", 0.1705, 0.6726, 0.0132], ["N", 0.3388, 0.0018, 0.0138], ["N", 0.1711, 0.1647, 0.0114], ["N", 0.3402, 0.5014, 0.0133], ["N", 0.5014, 0.8311, 0.0143], ["N", 0.5054, 0.3356, 0.0139], ["N", 0.6715, 0.6647, 0.0123], ["N", 0.8338, 0.9969, 0.0141], ["N", 0.6696, 0.165, 0.0124], ["N", 0.8369, 0.4982, 0.0139], ["N", 0.9985, 0.8303, 0.0134], ["N", 0.0038, 0.3332, 0.015], ["Ga", 0.1674, 0.6682, 0.0541], ["Ga", 0.3341, 0.0006, 0.054], ["Ga", 0.1673, 0.1658, 0.0532], ["Ga", 0.3352, 0.5001, 0.0539], ["Ga", 0.5006, 0.8333, 0.0545], ["Ga", 0.5007, 0.3341, 0.0538], ["Ga", 0.6672, 0.6658, 0.053], ["Ga", 0.8334, 0.9996, 0.0539], ["Ga", 0.6676, 0.1669, 0.0535], ["Ga", 0.8333, 0.5002, 0.0541], ["Ga", 0.9992, 0.8326, 0.0538], ["Ga", 1.0, 0.3327, 0.0546], ["N", 0.0, 0.5, 0.0673], ["N", 0.1667, 0.8333, 0.0673], ["N", 0.0, 0.0, 0.0673], ["N", 0.1667, 0.3333, 0.0673], ["N", 0.3333, 0.6667, 0.0673], ["N", 0.3333, 0.1667, 0.0673], ["N", 0.5, 0.5, 0.0673], ["N", 0.6667, 0.8333, 0.0673], ["N", 0.5, 0.0, 0.0673], ["N", 0.6667, 0.3333, 0.0673], ["N", 0.8333, 0.6667, 0.0673], ["N", 0.8333, 0.1667, 0.0673], ["Ga", 0.0, 0.5, 0.108], ["Ga", 0.1667, 0.8333, 0.108], ["Ga", 0.0, 0.0, 0.108], ["Ga", 0.1667, 0.3333, 0.108], ["Ga", 0.3333, 0.6667, 0.108], ["Ga", 0.3333, 0.1667, 0.108], ["Ga", 0.5, 0.5, 0.108], ["Ga", 0.6667, 0.8333, 0.108], ["Ga", 0.5, 0.0, 0.108], ["Ga", 0.6667, 0.3333, 0.108], ["Ga", 0.8333, 0.6667, 0.108], ["Ga", 0.8333, 0.1667, 0.108], ["N", 0.1667, 0.6667, 0.1213], ["N", 0.3333, 1.0, 0.1213], ["N", 0.1667, 0.1667, 0.1213], ["N", 0.3333, 0.5, 0.1213], ["N", 0.5, 0.8333, 0.1213], ["N", 0.5, 0.3333, 0.1213], ["N", 0.6667, 0.6667, 0.1213], ["N", 0.8333, 1.0, 0.1213], ["N", 0.6667, 0.1667, 0.1213], ["N", 0.8333, 0.5, 0.1213], ["N", 0.0, 0.8333, 0.1213], ["N", 1.0, 0.3333, 0.1213], ["Ga", 0.1667, 0.6667, 0.1619], ["Ga", 0.3333, 1.0, 0.1619], ["Ga", 0.1667, 0.1667, 0.1619], ["Ga", 0.3333, 0.5, 0.1619], ["Ga", 0.5, 0.8333, 0.1619], ["Ga", 0.5, 0.3333, 0.1619], ["Ga", 0.6667, 0.6667, 0.1619], ["Ga", 0.8333, 1.0, 0.1619], ["Ga", 0.6667, 0.1667, 0.1619], ["Ga", 0.8333, 0.5, 0.1619], ["Ga", 0.0, 0.8333, 0.1619], ["Ga", 1.0, 0.3333, 0.1619], ["N", 0.0, 0.5, 0.1752], ["N", 0.1667, 0.8333, 0.1752], ["N", 0.0, 0.0, 0.1752], ["N", 0.1667, 0.3333, 0.1752], ["N", 0.3333, 0.6667, 0.1752], ["N", 0.3333, 0.1667, 0.1752], ["N", 0.5, 0.5, 0.1752], ["N", 0.6667, 0.8333, 0.1752], ["N", 0.5, 0.0, 0.1752], ["N", 0.6667, 0.3333, 0.1752], ["N", 0.8333, 0.6667, 0.1752], ["N", 0.8333, 0.1667, 0.1752], ["Ga", 0.0, 0.5, 0.2159], ["Ga", 0.1667, 0.8333, 0.2159], ["Ga", 0.0, 0.0, 0.2159], ["Ga", 0.1667, 0.3333, 0.2159], ["Ga", 0.3333, 0.6667, 0.2159], ["Ga", 0.3333, 0.1667, 0.2159], ["Ga", 0.5, 0.5, 0.2159], ["Ga", 0.6667, 0.8333, 0.2159], ["Ga", 0.5, 0.0, 0.2159], ["Ga", 0.6667, 0.3333, 0.2159], ["Ga", 0.8333, 0.6667, 0.2159], ["Ga", 0.8333, 0.1667, 0.2159], ["N", 0.1667, 0.6667, 0.2292], ["N", 0.3333, 1.0, 0.2292], ["N", 0.1667, 0.1667, 0.2292], ["N", 0.3333, 0.5, 0.2292], ["N", 0.5, 0.8333, 0.2292], ["N", 0.5, 0.3333, 0.2292], ["N", 0.6667, 0.6667, 0.2292], ["N", 0.8333, 1.0, 0.2292], ["N", 0.6667, 0.1667, 0.2292], ["N", 0.8333, 0.5, 0.2292], ["N", 0.0, 0.8333, 0.2292], ["N", 1.0, 0.3333, 0.2292], ["H", 0.3333, 1.0, 0.2504], ["H", 0.1667, 0.1667, 0.2504], ["H", 0.3333, 0.5, 0.2504], ["H", 0.5, 0.8333, 0.2504], ["H", 0.6667, 0.6667, 0.2504], ["H", 0.6667, 0.1667, 0.2504], ["H", 0.8333, 0.5, 0.2504], ["H", 0.0, 0.8333, 0.2504], ["H", 1.0, 0.3333, 0.2504], ["O", 0.9948, 0.8781, 0.909], ["Al", 0.9786, 0.1991, 0.7013], ["O", 0.5389, 0.6583, 0.7661], ["O", 0.6708, 0.9231, 0.6135], ["Al", 0.1687, 0.2396, 0.9046], ["O", 0.0294, 0.8163, 0.7219], ["Al", 0.8595, 0.4952, 0.9492], ["Al", 0.2835, 0.6636, 0.6776], ["Al", 0.3453, 0.4955, 0.6351], ["O", 0.9982, 0.0179, 0.6198], ["O", 0.9298, 0.4454, 0.8054], ["O", 0.5961, 0.6805, 0.871], ["O", 0.7917, 0.6363, 0.7628], ["O", 0.1196, 0.9807, 0.6705], ["Al", 0.8202, 0.3501, 0.7013], ["Ca", 0.5505, 0.6867, 0.6963], ["Al", 0.6052, 0.4331, 0.694], ["O", 0.9792, 0.9877, 0.961], ["O", 0.4706, 0.9512, 0.9621], ["Al", 0.364, 0.3436, 0.7982], ["O", 0.2866, 0.9768, 0.9167], ["O", 0.9779, 0.1881, 0.8252], ["O", 0.3825, 0.5018, 0.813], ["O", 0.8132, 0.3665, 0.6648], ["Al", 0.4474, 0.2081, 0.6445], ["O", 0.2158, 0.6575, 0.812], ["Al", 0.6125, 0.5533, 0.7545], ["Al", 0.3705, 0.8173, 0.8023], ["Al", 0.3059, 0.5914, 0.8334], ["O", 0.148, 0.5185, 0.9131], ["O", 0.5283, 0.4111, 0.7791], ["Al", 0.56, 0.8237, 0.7582], ["Al", 0.09, 0.3038, 0.7619], ["O", 0.3326, 0.6758, 0.8667], ["Al", 0.9379, 0.9508, 0.8834], ["Al", 0.1687, 0.507, 0.95], ["O", 0.2685, 0.6519, 0.7139], ["O", 0.4864, 0.0275, 0.7106], ["O", 0.6321, 0.7535, 0.6521], ["O", 0.9638, 0.039, 0.7057], ["O", 0.308, 0.403, 0.8967], ["O", 0.4105, 0.9692, 0.8219], ["O", 0.4765, 0.3122, 0.6723], ["Al", 0.4971, 0.9966, 0.676], ["O", 0.3268, 0.5363, 0.669], ["Al", 0.0802, 0.5735, 0.7875], ["O", 0.234, 0.0731, 0.7315], ["O", 0.0022, 0.2499, 0.6666], ["O", 0.4164, 0.1797, 0.9626], ["Al", 0.1918, 0.0803, 0.7667], ["Ca", 0.7444, 0.5027, 0.8061], ["Al", 0.1238, 0.4992, 0.7265], ["Al", 0.4859, 0.8058, 0.9486], ["O", 0.6736, 0.3493, 0.7145], ["O", 0.1862, 0.91, 0.964], ["Al", 0.7362, 0.0941, 0.7783], ["O", 0.7032, 0.9257, 0.7805], ["O", 0.56, 0.2037, 0.8432], ["Al", 0.9667, 0.7668, 0.756], ["O", 0.0697, 0.1356, 0.8753], ["Ca", 0.3607, 0.874, 0.8861], ["O", 0.6036, 0.2529, 0.6227], ["Al", 0.9707, 0.3692, 0.9059], ["O", 0.0171, 0.4924, 0.6235], ["O", 0.0774, 0.704, 0.7683], ["O", 0.5012, 0.494, 0.6233], ["O", 0.133, 0.4831, 0.7641], ["O", 0.6177, 0.8812, 0.7243], ["O", 0.4185, 0.8947, 0.6175], ["Al", 0.3596, 0.01, 0.9496], ["O", 0.5117, 0.4749, 0.9602], ["O", 0.9164, 0.3071, 0.8718], ["O", 0.7009, 0.6915, 0.815], ["O", 0.0298, 0.9329, 0.7753], ["O", 0.1818, 0.7206, 0.6612], ["Al", 0.5876, 0.061, 0.838], ["O", 0.6319, 0.8113, 0.9631], ["O", 0.0204, 0.2496, 0.9172], ["O", 0.6934, 0.3622, 0.9618], ["O", 0.4466, 0.8195, 0.6689], ["Al", 0.0351, 0.2584, 0.8573], ["O", 0.855, 0.2121, 0.6207], ["O", 0.7128, 0.5779, 0.6733], ["Al", 0.1385, 0.0169, 0.636], ["O", 0.3027, 0.1623, 0.6219], ["Ca", 0.4861, 0.2019, 0.7414], ["O", 0.4734, 0.7569, 0.8183], ["Al", 0.9024, 0.2773, 0.8104], ["O", 0.5851, 0.9629, 0.8657], ["Al", 0.6111, 0.8386, 0.8853], ["Al", 0.7295, 0.2283, 0.6421], ["Al", 0.5398, 0.659, 0.8033], ["Al", 0.0189, 0.1687, 0.9499], ["O", 0.1813, 0.4303, 0.8532], ["Al", 0.0216, 0.3433, 0.6363], ["Al", 0.6489, 0.0545, 0.7232], ["O", 0.017, 0.5076, 0.9637], ["Ca", 0.4825, 0.415, 0.8708], ["Al", 0.2802, 0.8675, 0.6403], ["O", 0.5531, 0.3444, 0.9086], ["O", 0.552, 0.5088, 0.7207], ["Ca", 0.7931, 0.7929, 0.9371], ["O", 0.7219, 0.1447, 0.8125], ["O", 0.8122, 0.1868, 0.7101], ["O", 0.8892, 0.8555, 0.8522], ["O", 0.9821, 0.4883, 0.7098], ["Al", 0.0856, 0.9811, 0.7061], ["O", 0.6375, 0.123, 0.7553], ["O", 0.8592, 0.6488, 0.9602], ["Al", 0.6655, 0.6192, 0.6417], ["O", 0.3601, 0.2573, 0.8292], ["Ca", 0.835, 0.0045, 0.6499], ["O", 0.3491, 0.1165, 0.7842], ["O", 0.1725, 0.1476, 0.9324], ["O", 0.4092, 0.8342, 0.7671], ["O", 0.3852, 0.033, 0.6571], ["O", 0.3881, 0.6551, 0.6182], ["Al", 0.5227, 0.8155, 0.6343], ["Al", 0.2587, 0.5232, 0.8859], ["O", 0.8699, 0.1648, 0.9632], ["O", 0.4877, 0.8063, 0.9127], ["Ca", 0.9396, 0.6051, 0.6568], ["Ca", 0.7186, 0.3522, 0.8794], ["O", 0.3244, 0.6573, 0.9618], ["O", 0.7812, 0.9204, 0.8988], ["O", 0.6592, 0.0718, 0.6605], ["O", 0.1002, 0.3235, 0.7252], ["Ca", 0.885, 0.9397, 0.8085], ["O", 0.1818, 0.3655, 0.6206], ["Ca", 0.2554, 0.8392, 0.7335], ["Al", 0.1227, 0.9671, 0.9339], ["Al", 0.7349, 0.6906, 0.8514], ["O", 0.8114, 0.6535, 0.6217], ["Al", 0.5356, 0.3456, 0.9446], ["O", 0.8665, 0.4366, 0.9159], ["O", 0.7193, 0.524, 0.8531], ["O", 0.1522, 0.8742, 0.6198], ["Al", 0.4114, 0.1369, 0.8194], ["O", 0.9183, 0.2171, 0.7753], ["O", 0.157, 0.3503, 0.9633], ["O", 0.2058, 0.2515, 0.7758]]}, "structure_after_r2scan": {"lattice_angstrom": [[9.567, 5.524, 0.0], [-9.567, 5.524, 0.0], [0.0, 0.0, 48.116]], "sites_fractional": [["Ga", 0.9996, 0.4989, 0.5855], ["Ga", 0.1619, 0.8379, 0.582], ["Ga", 0.9948, 0.0004, 0.582], ["Ga", 0.166, 0.3338, 0.5817], ["Ga", 0.3359, 0.6676, 0.5821], ["Ga", 0.328, 0.167, 0.5829], ["Ga", 0.5005, 0.5023, 0.5834], ["Ga", 0.6671, 0.8429, 0.5806], ["Ga", 0.4902, 0.9863, 0.5834], ["Ga", 0.656, 0.3222, 0.5847], ["Ga", 0.829, 0.6651, 0.5842], ["Ga", 0.83, 0.1647, 0.5827], ["N", 0.1653, 0.6687, 0.5714], ["N", 0.3317, 0.0029, 0.5697], ["N", 0.1644, 0.1669, 0.5692], ["N", 0.3335, 0.4982, 0.5691], ["N", 0.4958, 0.8298, 0.567], ["N", 0.4977, 0.3336, 0.5708], ["N", 0.6646, 0.6698, 0.5704], ["N", 0.8359, 0.0056, 0.5679], ["N", 0.6591, 0.1588, 0.5708], ["N", 0.8275, 0.4933, 0.5721], ["N", 0.9931, 0.831, 0.5694], ["N", 0.9989, 0.334, 0.5697], ["Ga", 0.1664, 0.6666, 0.5299], ["Ga", 0.3338, 0.0007, 0.5292], ["Ga", 0.1664, 0.1668, 0.5289], ["Ga", 0.3338, 0.4999, 0.5289], ["Ga", 0.4993, 0.8331, 0.5279], ["Ga", 0.5, 0.3334, 0.5296], ["Ga", 0.6665, 0.6672, 0.5295], ["Ga", 0.8342, 0.0013, 0.5283], ["Ga", 0.6654, 0.1652, 0.5297], ["Ga", 0.8327, 0.4988, 0.5304], ["Ga", 0.9986, 0.8328, 0.5291], ["Ga", 0.9999, 0.3337, 0.5294], ["N", 0.0, 0.5, 0.5158], ["N", 0.1667, 0.8333, 0.5158], ["N", 0.0, 0.0, 0.5158], ["N", 0.1667, 0.3333, 0.5158], ["N", 0.3333, 0.6667, 0.5158], ["N", 0.3333, 0.1667, 0.5158], ["N", 0.5, 0.5, 0.5158], ["N", 0.6667, 0.8333, 0.5158], ["N", 0.5, 0.0, 0.5158], ["N", 0.6667, 0.3333, 0.5158], ["N", 0.8333, 0.6667, 0.5158], ["N", 0.8333, 0.1667, 0.5158], ["Ga", 0.0, 0.5, 0.4752], ["Ga", 0.1667, 0.8333, 0.4752], ["Ga", 0.0, 0.0, 0.4752], ["Ga", 0.1667, 0.3333, 0.4752], ["Ga", 0.3333, 0.6667, 0.4752], ["Ga", 0.3333, 0.1667, 0.4752], ["Ga", 0.5, 0.5, 0.4752], ["Ga", 0.6667, 0.8333, 0.4752], ["Ga", 0.5, 0.0, 0.4752], ["Ga", 0.6667, 0.3333, 0.4752], ["Ga", 0.8333, 0.6667, 0.4752], ["Ga", 0.8333, 0.1667, 0.4752], ["N", 0.1667, 0.6667, 0.4619], ["N", 0.3333, 1.0, 0.4619], ["N", 0.1667, 0.1667, 0.4619], ["N", 0.3333, 0.5, 0.4619], ["N", 0.5, 0.8333, 0.4619], ["N", 0.5, 0.3333, 0.4619], ["N", 0.6667, 0.6667, 0.4619], ["N", 0.8333, 1.0, 0.4619], ["N", 0.6667, 0.1667, 0.4619], ["N", 0.8333, 0.5, 0.4619], ["N", 0.0, 0.8333, 0.4619], ["N", 1.0, 0.3333, 0.4619], ["Ga", 0.1667, 0.6667, 0.4212], ["Ga", 0.3333, 1.0, 0.4212], ["Ga", 0.1667, 0.1667, 0.4212], ["Ga", 0.3333, 0.5, 0.4212], ["Ga", 0.5, 0.8333, 0.4212], ["Ga", 0.5, 0.3333, 0.4212], ["Ga", 0.6667, 0.6667, 0.4212], ["Ga", 0.8333, 1.0, 0.4212], ["Ga", 0.6667, 0.1667, 0.4212], ["Ga", 0.8333, 0.5, 0.4212], ["Ga", 0.0, 0.8333, 0.4212], ["Ga", 1.0, 0.3333, 0.4212], ["N", 0.0, 0.5, 0.4079], ["N", 0.1667, 0.8333, 0.4079], ["N", 0.0, 0.0, 0.4079], ["N", 0.1667, 0.3333, 0.4079], ["N", 0.3333, 0.6667, 0.4079], ["N", 0.3333, 0.1667, 0.4079], ["N", 0.5, 0.5, 0.4079], ["N", 0.6667, 0.8333, 0.4079], ["N", 0.5, 0.0, 0.4079], ["N", 0.6667, 0.3333, 0.4079], ["N", 0.8333, 0.6667, 0.4079], ["N", 0.8333, 0.1667, 0.4079], ["Ga", 0.0, 0.5, 0.3672], ["Ga", 0.1667, 0.8333, 0.3672], ["Ga", 0.0, 0.0, 0.3672], ["Ga", 0.1667, 0.3333, 0.3672], ["Ga", 0.3333, 0.6667, 0.3672], ["Ga", 0.3333, 0.1667, 0.3672], ["Ga", 0.5, 0.5, 0.3672], ["Ga", 0.6667, 0.8333, 0.3672], ["Ga", 0.5, 0.0, 0.3672], ["Ga", 0.6667, 0.3333, 0.3672], ["Ga", 0.8333, 0.6667, 0.3672], ["Ga", 0.8333, 0.1667, 0.3672], ["N", 0.1667, 0.6667, 0.3539], ["N", 0.3333, 1.0, 0.3539], ["N", 0.1667, 0.1667, 0.3539], ["N", 0.3333, 0.5, 0.3539], ["N", 0.5, 0.8333, 0.3539], ["N", 0.5, 0.3333, 0.3539], ["N", 0.6667, 0.6667, 0.3539], ["N", 0.8333, 1.0, 0.3539], ["N", 0.6667, 0.1667, 0.3539], ["N", 0.8333, 0.5, 0.3539], ["N", 0.0, 0.8333, 0.3539], ["N", 1.0, 0.3333, 0.3539], ["H", 0.3333, 1.0, 0.3327], ["H", 0.1667, 0.1667, 0.3327], ["H", 0.3333, 0.5, 0.3327], ["H", 0.5, 0.8333, 0.3327], ["H", 0.6667, 0.6667, 0.3327], ["H", 0.6667, 0.1667, 0.3327], ["H", 0.8333, 0.5, 0.3327], ["H", 0.0, 0.8333, 0.3327], ["H", 1.0, 0.3333, 0.3327], ["Ga", 0.0036, 0.5002, 0.0028], ["Ga", 0.1669, 0.8417, 0.9999], ["Ga", 0.9967, 0.9959, 0.9995], ["Ga", 0.171, 0.3379, 0.0015], ["Ga", 0.3346, 0.6671, 0.0017], ["Ga", 0.3445, 0.1721, 0.9996], ["Ga", 0.5046, 0.5001, 0.9973], ["Ga", 0.6668, 0.8323, 0.0005], ["Ga", 0.502, 0.9975, 0.0011], ["Ga", 0.6691, 0.3342, 0.0001], ["Ga", 0.8363, 0.6638, 0.9985], ["Ga", 0.8379, 0.1665, 0.9995], ["N", 0.1698, 0.6737, 0.0131], ["N", 0.3378, 0.0029, 0.0138], ["N", 0.1709, 0.1666, 0.0114], ["N", 0.3396, 0.5028, 0.0133], ["N", 0.5003, 0.8322, 0.0142], ["N", 0.5051, 0.3365, 0.014], ["N", 0.6705, 0.6658, 0.0122], ["N", 0.833, 0.9975, 0.014], ["N", 0.6687, 0.1661, 0.0123], ["N", 0.8362, 0.4997, 0.0138], ["N", 0.9984, 0.832, 0.0133], ["N", 0.0033, 0.3347, 0.015], ["Ga", 0.1673, 0.6684, 0.054], ["Ga", 0.334, 0.0007, 0.054], ["Ga", 0.1673, 0.1662, 0.0532], ["Ga", 0.3351, 0.5003, 0.0539], ["Ga", 0.5005, 0.8334, 0.0545], ["Ga", 0.5007, 0.3342, 0.0538], ["Ga", 0.6671, 0.666, 0.053], ["Ga", 0.8332, 0.9996, 0.0539], ["Ga", 0.6674, 0.167, 0.0534], ["Ga", 0.8332, 0.5003, 0.0541], ["Ga", 0.999, 0.8328, 0.0537], ["Ga", 0.9999, 0.3329, 0.0546], ["N", 0.0, 0.5, 0.0673], ["N", 0.1667, 0.8333, 0.0673], ["N", 0.0, 0.0, 0.0673], ["N", 0.1667, 0.3333, 0.0673], ["N", 0.3333, 0.6667, 0.0673], ["N", 0.3333, 0.1667, 0.0673], ["N", 0.5, 0.5, 0.0673], ["N", 0.6667, 0.8333, 0.0673], ["N", 0.5, 0.0, 0.0673], ["N", 0.6667, 0.3333, 0.0673], ["N", 0.8333, 0.6667, 0.0673], ["N", 0.8333, 0.1667, 0.0673], ["Ga", 0.0, 0.5, 0.108], ["Ga", 0.1667, 0.8333, 0.108], ["Ga", 0.0, 0.0, 0.108], ["Ga", 0.1667, 0.3333, 0.108], ["Ga", 0.3333, 0.6667, 0.108], ["Ga", 0.3333, 0.1667, 0.108], ["Ga", 0.5, 0.5, 0.108], ["Ga", 0.6667, 0.8333, 0.108], ["Ga", 0.5, 0.0, 0.108], ["Ga", 0.6667, 0.3333, 0.108], ["Ga", 0.8333, 0.6667, 0.108], ["Ga", 0.8333, 0.1667, 0.108], ["N", 0.1667, 0.6667, 0.1213], ["N", 0.3333, 1.0, 0.1213], ["N", 0.1667, 0.1667, 0.1213], ["N", 0.3333, 0.5, 0.1213], ["N", 0.5, 0.8333, 0.1213], ["N", 0.5, 0.3333, 0.1213], ["N", 0.6667, 0.6667, 0.1213], ["N", 0.8333, 1.0, 0.1213], ["N", 0.6667, 0.1667, 0.1213], ["N", 0.8333, 0.5, 0.1213], ["N", 0.0, 0.8333, 0.1213], ["N", 1.0, 0.3333, 0.1213], ["Ga", 0.1667, 0.6667, 0.1619], ["Ga", 0.3333, 1.0, 0.1619], ["Ga", 0.1667, 0.1667, 0.1619], ["Ga", 0.3333, 0.5, 0.1619], ["Ga", 0.5, 0.8333, 0.1619], ["Ga", 0.5, 0.3333, 0.1619], ["Ga", 0.6667, 0.6667, 0.1619], ["Ga", 0.8333, 1.0, 0.1619], ["Ga", 0.6667, 0.1667, 0.1619], ["Ga", 0.8333, 0.5, 0.1619], ["Ga", 0.0, 0.8333, 0.1619], ["Ga", 1.0, 0.3333, 0.1619], ["N", 0.0, 0.5, 0.1752], ["N", 0.1667, 0.8333, 0.1752], ["N", 0.0, 0.0, 0.1752], ["N", 0.1667, 0.3333, 0.1752], ["N", 0.3333, 0.6667, 0.1752], ["N", 0.3333, 0.1667, 0.1752], ["N", 0.5, 0.5, 0.1752], ["N", 0.6667, 0.8333, 0.1752], ["N", 0.5, 0.0, 0.1752], ["N", 0.6667, 0.3333, 0.1752], ["N", 0.8333, 0.6667, 0.1752], ["N", 0.8333, 0.1667, 0.1752], ["Ga", 0.0, 0.5, 0.2159], ["Ga", 0.1667, 0.8333, 0.2159], ["Ga", 0.0, 0.0, 0.2159], ["Ga", 0.1667, 0.3333, 0.2159], ["Ga", 0.3333, 0.6667, 0.2159], ["Ga", 0.3333, 0.1667, 0.2159], ["Ga", 0.5, 0.5, 0.2159], ["Ga", 0.6667, 0.8333, 0.2159], ["Ga", 0.5, 0.0, 0.2159], ["Ga", 0.6667, 0.3333, 0.2159], ["Ga", 0.8333, 0.6667, 0.2159], ["Ga", 0.8333, 0.1667, 0.2159], ["N", 0.1667, 0.6667, 0.2292], ["N", 0.3333, 1.0, 0.2292], ["N", 0.1667, 0.1667, 0.2292], ["N", 0.3333, 0.5, 0.2292], ["N", 0.5, 0.8333, 0.2292], ["N", 0.5, 0.3333, 0.2292], ["N", 0.6667, 0.6667, 0.2292], ["N", 0.8333, 1.0, 0.2292], ["N", 0.6667, 0.1667, 0.2292], ["N", 0.8333, 0.5, 0.2292], ["N", 0.0, 0.8333, 0.2292], ["N", 1.0, 0.3333, 0.2292], ["H", 0.3333, 1.0, 0.2504], ["H", 0.1667, 0.1667, 0.2504], ["H", 0.3333, 0.5, 0.2504], ["H", 0.5, 0.8333, 0.2504], ["H", 0.6667, 0.6667, 0.2504], ["H", 0.6667, 0.1667, 0.2504], ["H", 0.8333, 0.5, 0.2504], ["H", 0.0, 0.8333, 0.2504], ["H", 1.0, 0.3333, 0.2504], ["O", 0.9934, 0.8862, 0.9086], ["Al", 0.9731, 0.2025, 0.7015], ["O", 0.5314, 0.6636, 0.7658], ["O", 0.6702, 0.9203, 0.6142], ["Al", 0.1655, 0.2455, 0.9042], ["O", 0.0225, 0.8204, 0.7216], ["Al", 0.8569, 0.4991, 0.9491], ["Al", 0.277, 0.6636, 0.6775], ["Al", 0.3431, 0.4958, 0.6354], ["O", 0.9973, 0.0206, 0.6199], ["O", 0.9222, 0.4507, 0.8051], ["O", 0.5919, 0.6887, 0.8711], ["O", 0.7837, 0.6412, 0.7628], ["O", 0.1162, 0.9858, 0.6706], ["Al", 0.8149, 0.3536, 0.7015], ["Ca", 0.5391, 0.6892, 0.697], ["Al", 0.6022, 0.4364, 0.6942], ["O", 0.9802, 0.9927, 0.961], ["O", 0.4673, 0.9522, 0.9621], ["Al", 0.3558, 0.3508, 0.7982], ["O", 0.2855, 0.9833, 0.9165], ["O", 0.973, 0.1953, 0.8247], ["O", 0.3742, 0.5087, 0.8127], ["O", 0.8063, 0.3658, 0.6651], ["Al", 0.4457, 0.2108, 0.6446], ["O", 0.2074, 0.6643, 0.8119], ["Al", 0.6048, 0.5581, 0.7544], ["Al", 0.3625, 0.8237, 0.8022], ["Al", 0.2985, 0.5986, 0.8333], ["O", 0.1447, 0.5229, 0.9129], ["O", 0.5196, 0.4164, 0.779], ["Al", 0.5515, 0.8289, 0.7581], ["Al", 0.0822, 0.3076, 0.762], ["O", 0.326, 0.6822, 0.8664], ["Al", 0.935, 0.9577, 0.8829], ["Al", 0.1663, 0.5103, 0.9497], ["O", 0.2641, 0.6543, 0.7139], ["O", 0.4809, 0.0315, 0.7101], ["O", 0.627, 0.7515, 0.6531], ["O", 0.9569, 0.0417, 0.7056], ["O", 0.3045, 0.4091, 0.8963], ["O", 0.4041, 0.9755, 0.8221], ["O", 0.474, 0.3151, 0.6724], ["Al", 0.4934, 0.9973, 0.6759], ["O", 0.321, 0.5366, 0.6691], ["Al", 0.0728, 0.5791, 0.7873], ["O", 0.2264, 0.0772, 0.7314], ["O", 0.9984, 0.2537, 0.6669], ["O", 0.4144, 0.1811, 0.9626], ["Al", 0.1845, 0.084, 0.7667], ["Ca", 0.7369, 0.5075, 0.806], ["Al", 0.1184, 0.5023, 0.7265], ["Al", 0.4833, 0.8079, 0.9484], ["O", 0.6688, 0.3525, 0.7151], ["O", 0.1839, 0.9114, 0.9637], ["Al", 0.7285, 0.0986, 0.7783], ["O", 0.6948, 0.9301, 0.7805], ["O", 0.5535, 0.2107, 0.8429], ["Al", 0.9584, 0.7707, 0.7555], ["O", 0.0663, 0.1421, 0.8749], ["Ca", 0.357, 0.8801, 0.8856], ["O", 0.6012, 0.2526, 0.6229], ["Al", 0.9672, 0.3742, 0.9057], ["O", 0.0139, 0.4916, 0.6236], ["O", 0.0691, 0.7081, 0.7678], ["O", 0.4998, 0.4954, 0.6236], ["O", 0.1254, 0.487, 0.7642], ["O", 0.6108, 0.8861, 0.7244], ["O", 0.418, 0.8953, 0.6176], ["Al", 0.3574, 0.0119, 0.9494], ["O", 0.5067, 0.4744, 0.9604], ["O", 0.9116, 0.3115, 0.8718], ["O", 0.6924, 0.6965, 0.815], ["O", 0.0214, 0.9367, 0.7748], ["O", 0.1774, 0.7223, 0.6609], ["Al", 0.5812, 0.0679, 0.8381], ["O", 0.6293, 0.8129, 0.963], ["O", 0.0173, 0.2549, 0.9172], ["O", 0.6913, 0.3653, 0.9618], ["O", 0.4409, 0.8196, 0.6689], ["Al", 0.0308, 0.2649, 0.8568], ["O", 0.8528, 0.2125, 0.6208], ["O", 0.7145, 0.5776, 0.6733], ["Al", 0.1379, 0.0204, 0.636], ["O", 0.302, 0.1653, 0.6219], ["Ca", 0.477, 0.2035, 0.7411], ["O", 0.4655, 0.7633, 0.8179], ["Al", 0.8955, 0.2828, 0.8101], ["O", 0.582, 0.9714, 0.8658], ["Al", 0.6089, 0.847, 0.8853], ["Al", 0.727, 0.2274, 0.6424], ["Al", 0.532, 0.6653, 0.8031], ["Al", 0.018, 0.1738, 0.9498], ["O", 0.1763, 0.4368, 0.853], ["Al", 0.0199, 0.3433, 0.6362], ["Al", 0.6431, 0.0596, 0.7232], ["O", 0.0143, 0.5099, 0.9636], ["Ca", 0.4786, 0.4179, 0.8706], ["Al", 0.2787, 0.8686, 0.64], ["O", 0.5516, 0.349, 0.9085], ["O", 0.5477, 0.5137, 0.7204], ["Ca", 0.7932, 0.8006, 0.9367], ["O", 0.7154, 0.1499, 0.8126], ["O", 0.8078, 0.1912, 0.7106], ["O", 0.8846, 0.8615, 0.8518], ["O", 0.9777, 0.4919, 0.7095], ["Al", 0.0797, 0.9854, 0.706], ["O", 0.6288, 0.1256, 0.7553], ["O", 0.856, 0.6523, 0.9601], ["Al", 0.6636, 0.6202, 0.6423], ["O", 0.3538, 0.2633, 0.8287], ["Ca", 0.8347, 0.0046, 0.6507], ["O", 0.3403, 0.1169, 0.784], ["O", 0.1705, 0.1534, 0.9319], ["O", 0.4, 0.8382, 0.7669], ["O", 0.3824, 0.0344, 0.6568], ["O", 0.3865, 0.6552, 0.6185], ["Al", 0.5208, 0.8155, 0.6347], ["Al", 0.2558, 0.5298, 0.8856], ["O", 0.8682, 0.1668, 0.9633], ["O", 0.4848, 0.8121, 0.9126], ["Ca", 0.9353, 0.6042, 0.657], ["Ca", 0.7168, 0.3597, 0.8789], ["O", 0.3229, 0.6593, 0.9618], ["O", 0.7793, 0.9281, 0.8987], ["O", 0.6562, 0.0708, 0.6608], ["O", 0.0945, 0.3268, 0.7254], ["Ca", 0.877, 0.9443, 0.8081], ["O", 0.18, 0.3657, 0.6207], ["Ca", 0.2465, 0.8418, 0.7334], ["Al", 0.1218, 0.9731, 0.9336], ["Al", 0.7288, 0.697, 0.8513], ["O", 0.8088, 0.6552, 0.6218], ["Al", 0.5328, 0.3475, 0.9445], ["O", 0.8633, 0.4413, 0.9158], ["O", 0.7142, 0.5309, 0.853], ["O", 0.1519, 0.878, 0.6198], ["Al", 0.4047, 0.1429, 0.8191], ["O", 0.9098, 0.2218, 0.7751], ["O", 0.1547, 0.3542, 0.9634], ["O", 0.1979, 0.255, 0.776]]}, "definitions": "The barrier for holes is the channel's valence edge less the insulator's, and that for electrons is the insulator's conduction edge less the channel's. By our own rule, the glass's valence edge passes over one filled level for every 20 anions, which in oxides usually puts it 0.2 to 0.7 eV under the highest, and with nitrogen can put it further. Its conduction edge passes over up to as many empty levels that are spread over fewer than ten atoms.", "run_times": ["r²SCAN and HSE06 on the channel's crystal (4 atoms): 11 s on 16 vCPUs (Intel Xeon).", "melt, quench and vibrations of the glass with PET-MAD, 6 runs (120 atoms): 2,624 to 3,227 s each on 4 vCPUs (AMD EPYC).", "r²SCAN relaxation of the glass in the DFT code, 6 runs (120 atoms): 98 to 275 s each on 16 vCPUs (AMD EPYC).", "levels of the glass in the DFT code, once with HSE06 and twice with dielectric-dependent PBE0, 6 runs (120 atoms): 168 to 495 s each on 16 vCPUs (AMD EPYC, Intel Xeon).", "melt and quench of the insulator on the channel with PET-MAD, 10 runs (309 atoms): 784 to 3,010 s each on 16 vCPUs (AMD EPYC, Intel Xeon).", "r²SCAN relaxation of the stack in the DFT code, 10 runs (399 atoms): 341 to 1,289 s each on 16 vCPUs (AMD EPYC, Intel Xeon)."]}